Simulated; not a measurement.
{"formula": "Rb3Ca2PaO6", "space_group": "C2/m", "property": "effective masses", "method": {"name": "r²SCAN without spin–orbit coupling or phonons, as the bare bands' conductivity masses, averaged over each edge's carriers at 300 K", "program": "The DFT code and BoltzTraP2 26.3.1"}, "notes": ["A carrier's mass is the harmonic mean over directions.", "The distance to the next band is the least at one k-point, among the states within 0.1 eV of the edge.", "In reality an actinide's 5f bands are much changed by spin–orbit coupling and by correlation, which are left out, so the figures for any edge that is made of them are only a rough guide.", "Coordinates of k are in the reciprocal axes of the conventional cell.", "The remaining notes are on the crystal's structure and ground state.", "Few compounds of Pa have been made, so a missing competing phase is likelier than usual.", "Where empty 5f levels set the gap, that in r²SCAN can be far narrower than a hybrid functional's, and we haven't tested it against measurement.", "With spin–orbit coupling a gap in r²SCAN is usually too narrow, so it needn't be nearer the real one than the gap without."], "caution": "Some of these results are doubtful; see the notes after them.", "structure": {"cell": {"a": 6.106, "b": 10.573, "c": 6.795, "beta": 107.31}, "sites": [["Rb", "2a", 0, 0, 0], ["Rb", "4g", 0, 0.3267, 0], ["Ca", "4h", 0, 0.1664, 0.5], ["Pa", "2d", 0, 0.5, 0.5], ["O", "4i", 0.2529, 0, 0.6807], ["O", "8j", 0.2134, 0.3462, 0.6782]], "relaxed_in": "r²SCAN", "starting_structure": "a calculated one from the Alexandria database"}, "values": {"electron_mass_mₑ": 13, "electron_masses_by_direction_mₑ": {"along [101]": 8.0, "along b": 15, "at 6° from [10−1]": 30}, "electron_density_of_states_mass_mₑ": 14, "effective_density_of_conduction_states_at_300_K_per_cm3": 1.3e+21, "conduction_bottom_at": "zone-boundary point k = (0, 1, 0.5)", "distance_to_the_next_conduction_band_eV": 0.5, "hole_mass_mₑ": 4.4, "hole_masses_by_direction_mₑ": {"along b": 3.1, "at 11° from the normal to the ab plane": 4.7, "at 11° from a": 7.0}, "hole_density_of_states_mass_mₑ": 6.7, "effective_density_of_valence_states_at_300_K_per_cm3": 4.4e+20, "valence_top_at": "zone-boundary point k = (0, 1, 0)", "distance_to_the_next_valence_band_eV": 0.0}, "ground_state": {"method": "r²SCAN", "program": "dft", "energy_above_hull_meV_per_atom": 0, "magnetic_order": "none"}, "notes_on_the_results": {"notes": ["HSE06 puts the conduction bottom at Γ, so the electrons' masses may differ from these."], "on_the_method": {"known_error": "We have no test on bands as narrow as its electrons' and holes', whose masses depend strongly on the functional, and whose real carriers often hop as small polarons."}}, "run_times": {"this_property": ["r²SCAN single point with band energies, 2 runs (12 atoms, 45 k-points): 11 s (bands at 1 k-point) and 26 s (bands at 77 k-points) on 4 vCPUs (Intel Xeon).", "r²SCAN single point with band energies, 4 runs (12 atoms, 45 k-points): from 12 s to 27 s (both of those: bands at 320 k-points) on 16 vCPUs, summing to 74 s.", "BoltzTraP2, band interpolation and Boltzmann transport (12 atoms, 5 bands, 482 irreducible k-points): 7 s on 4 vCPUs (AMD EPYC).", "Together these used 23 vCPU-minutes."]}}